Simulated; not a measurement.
{"formula": "Li2Sr3Zn2P4", "space_group": "P-3m1", "property": "band gap", "method": {"name": "HSE06, without phonons or spin–orbit coupling, but for the values that name the coupling", "program": "dft", "known_error": "In our tests on 150 semiconductors to which it gave 1 to 4 eV, HSE06 missed the measured gap by 0.3 eV on average, and was up to about 1 eV too narrow in ionic ones."}, "structure": {"cell": {"a": 4.23, "c": 15.178}, "sites": [["Li", "2d", "1/3", "2/3", 0.1354], ["Sr", "1a", 0, 0, 0], ["Sr", "2c", 0, 0, 0.2711], ["Zn", "2d", "1/3", "2/3", 0.5599], ["P", "2d", "1/3", "2/3", 0.3966], ["P", "2d", "1/3", "2/3", 0.8647]], "relaxed_in": "r²SCAN", "starting_structure": "a calculated one, made by putting other elements into a structure from the Materials Project or the Crystallography Open Database and relaxing it with the learned potential PET-OMat"}, "values": {"band_gap_eV": 1.24, "gap_type": "indirect", "valence_top_at": "Γ", "conduction_bottom_at": "A", "least_direct_gap_eV": 1.28, "least_direct_gap_at": "Γ", "band_gap_with_spin_orbit_eV": 1.22}, "ground_state": {"method": "r²SCAN", "program": "dft", "energy_above_hull_meV_per_atom": 20, "band_gap_eV": 0.74, "magnetic_order": "none"}, "notes_on_the_results": {"notes": ["At their nearest, the two edges' k-points lie 0.21 Å⁻¹ apart.", "The gap with spin–orbit coupling is HSE06's, less the 0.02 eV that the coupling takes from the gap in r²SCAN on this structure."]}, "run_times": {"this_property": ["HSE06 single point with band energies (11 atoms, 98 k-points, bands at 2 k-points): 18 s on 16 vCPUs (Intel Xeon 6975P-C).", "r²SCAN+SOC single point with band energies (11 atoms, 98 k-points, with a search for the band edges over many further k-points): 11 s on 16 vCPUs (Intel Xeon).", "Together these used 7.7 vCPU-minutes.", "Of these, the runs added for a study of the band edges with spin–orbit coupling (methods run: r²SCAN+SOC) used 2.9 vCPU-minutes.", "A calculation may also rest on runs that weren't added for it."]}}